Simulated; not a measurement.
{"formula": "Na2Ba6Nb2O9(PO4)2", "space_group": "P-3m1", "property": "Bader charges", "method": {"name": "r²SCAN, with Bader's analysis of the density", "program": "our DFT code", "known_error": "In our tests on over 100 crystals, our DFT code's and VASP's mean charges of an element differed by 0.01 e in the median, and by about 0.3 e at most, in perchlorates, where our DFT code's match a calculation with all the electrons."}, "notes": ["Sites are numbered by element in the order of the structure's list, and are given only where an element's atoms differ by 0.05 e or more.", "A Bader charge is not an oxidation state: in a salt it's usually smaller, and in an alloy it also counts how the atoms share the space.", "Our own script averages the atoms' charges, and gives any maximum of the density on a bond between two like atoms of a non-metal or metalloid to those atoms.", "The remaining notes are on the crystal's structure and ground state.", "In a wide-gap oxide of Ti, V, Nb, Ta, Mo or W, the gap in r²SCAN is typically 0 to 15% below the measured edge of absorption, by our tests."], "values": {"mean_charges_e": {"Na": 0.88, "Ba": 1.62, "Nb": 2.79, "P": 3.84, "O": -1.45}, "charges_of_unlike_sites_e": {"Ba1": 1.6, "Ba2": 1.68, "Ba3": 1.59, "Ba4": 1.62, "O1": -1.59, "O2": -1.38, "O3": -1.31, "O4": -1.6}, "mean_basin_volumes_Å3": {"Na": 7.5, "Ba": 23.1, "Nb": 8.8, "P": 2.8, "O": 14.7}}, "structure": {"cell": {"a": 5.821, "c": 14.571}, "sites": [["Na", "2c", 0, 0, 0.2537], ["Ba", "1a", 0, 0, 0], ["Ba", "1b", 0, 0, 0.5], ["Ba", "2d", "1/3", "2/3", 0.157], ["Ba", "2d", "1/3", "2/3", 0.681], ["Nb", "2d", "1/3", "2/3", 0.9122], ["P", "2d", "1/3", "2/3", 0.3951], ["O", "2d", "1/3", "2/3", 0.4999], ["O", "3e", 0.5, 0, 0], ["O", "6i", 0.1767, 0.8233, 0.8395], ["O", "6i", 0.1891, 0.8109, 0.3568]], "relaxed_in": "r²SCAN", "starting_structure": "a measured one from the Crystallography Open Database"}, "ground_state": {"method": "r²SCAN", "program": "our DFT code", "energy_above_hull_meV_per_atom": 0, "magnetic_order": "none"}, "run_times": {"this_property": ["Our DFT code, r²SCAN single point with Bader charges (29 atoms, 144 k-points): 16 s on 16 vCPUs (AMD EPYC)."]}}